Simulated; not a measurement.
{"formula": "Cu2MoO4(SeO3)", "space_group": "P2_1/c", "property": "effective masses", "method": {"name": "r²SCAN+rVV10 without spin–orbit coupling or phonons, as the bare bands' conductivity masses, averaged over each edge's carriers at 300 K", "program": "The DFT code and BoltzTraP2 26.3.1", "known_error": "We have no test on magnets or on bands as narrow as its electrons' and holes', whose masses depend strongly on the functional, and whose real carriers often hop as small polarons."}, "notes": ["The layers lie in the bc plane.", "A carrier's mass is the harmonic mean over directions.", "The distance to the next band is the least at one k-point, among the states within 0.1 eV of the edge.", "The moments are held in their order, which a real crystal may have lost at 300 K. Another order, even of nearly the same energy, can halve or double a heavy mass.", "Values are capped at 50 mₑ. A heavier mass is only rough, and the interpolation's noise can make it far too light.", "Coordinates of k are in the reciprocal axes of the conventional cell.", "The remaining notes are on the crystal's structure and ground state.", "r²SCAN binds monovalent Cu in oxides too weakly against divalent Cu and the metal, by about 0.1 eV for each Cu atom in our test against measurement. So it makes Cu₂O unstable against CuO and Cu, though the real one is stable.", "Without a U, the gap in r²SCAN+rVV10 of a compound with moments on an open d shell can be several times too narrow.", "r²SCAN+rVV10 can choose the wrong magnetic order, or give one to a crystal that really has none."], "caution": "Some of these results are doubtful; see the notes after them.", "values": {"electron_mass_mₑ": 10, "electron_masses_by_direction_mₑ": {"at 2° from c": 3.6, "at 2° from the normal to the bc plane": "over 50", "along b": "over 50"}, "electron_mass_within_layers_mₑ": 7.1, "electron_density_of_states_mass_mₑ": 11, "effective_density_of_conduction_states_at_300_K_per_cm3": 9.8e+20, "conduction_bottom_at": "Γ", "distance_to_the_next_conduction_band_of_its_spin_eV": 0.02, "hole_mass_mₑ": 9.2, "hole_masses_by_direction_mₑ": {"at 13° from the normal to the ab plane": 5.1, "at 13° from a": 8.9, "along b": "over 50"}, "hole_mass_within_layers_mₑ": 10, "hole_density_of_states_mass_mₑ": 8.3, "effective_density_of_valence_states_at_300_K_per_cm3": 6e+20, "valence_top_at": "zone-boundary point k = (0.5, 0, 0)", "distance_to_the_next_valence_band_of_its_spin_eV": 0.02}, "structure": {"cell": {"a": 8.055, "b": 8.986, "c": 8.349, "beta": 104.83}, "sites": [["Cu", "4e", 0.1858, 0.008, 0.4728], ["Cu", "4e", 0.1882, 0.0073, 0.1192], ["Mo", "4e", 0.3792, 0.7082, 0.343], ["Se", "4e", 0.184, 0.1736, 0.7952], ["O", "4e", 0.0645, 0.1146, 0.6065], ["O", "4e", 0.0646, 0.109, 0.9222], ["O", "4e", 0.1129, 0.1418, 0.2788], ["O", "4e", 0.2832, 0.6053, 0.8206], ["O", "4e", 0.3192, 0.6022, 0.16], ["O", "4e", 0.3275, 0.6075, 0.5047], ["O", "4e", 0.3995, 0.2295, 0.1071]], "relaxed_in": "r²SCAN+rVV10", "starting_structure": "a measured one from the Crystallography Open Database"}, "ground_state": {"method": "r²SCAN+rVV10", "program": "dft", "energy_above_hull_meV_per_atom": 19, "magnetic_order": "antiferromagnetic"}, "notes_on_the_results": {"notes": ["Electrons, whose edge lies at Γ: 3.60 mₑ at 2° from c, 77 at 2° from the normal to the bc plane and 210 along b, with a harmonic mean of 10.1. Within the layers the mass runs from 3.60 mₑ along c to 210 along b, with a harmonic mean of 7.08, or 6.72 with the heavier counted as 50. Their density-of-states mass, with all bands and valleys, is 11.5 mₑ. At the edge's own wavevector, the next band of its spin lies 0.08 eV higher. Among the states within 0.1 eV of the edge, that vertical distance falls to about 0.02 eV.", "Holes, whose edge lies at the zone-boundary point k = (0.5, 0, 0): 5.12 mₑ at 13° from the normal to the ab plane, 8.89 at 13° from a and 56 along b, with a harmonic mean of 9.21. Within the layers the mass runs from 5.64 mₑ along c to 56 along b, with a harmonic mean of 10.2, or 10.1 with the heavier counted as 50. Their density-of-states mass, with all bands and valleys, is 8.27 mₑ. At the edge's own wavevector, the next band of its spin lies 0.19 eV lower. Among the states within 0.1 eV of the edge, that vertical distance falls to about 0.02 eV.", "HSE06 puts the conduction bottom at zone-boundary point k = (0, 0, 0.5), so the electrons' masses may differ from these.", "HSE06 puts the valence top at Γ, so the holes' masses may differ from these.", "The gap of these bands, 1.21 eV, is well under HSE06's, 3.46, but HSE06 can overstate the gaps of such compounds, so either may be the nearer."]}, "run_times": {"this_property": ["r²SCAN+rVV10 single point with band energies, 9 runs (44 atoms, 72 k-points, spin-polarised): from 59 s (bands at 1 k-point) to 2.9 min (bands at 160 k-points) on 16 vCPUs (AMD EPYC), summing to 22 min.", "BoltzTraP2, band interpolation and Boltzmann transport (44 atoms, 22 bands, 374 irreducible k-points): 8 s on 4 vCPUs (Intel Xeon).", "Together these used 5.7 vCPU-hours."]}}